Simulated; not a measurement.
{"material": "amorphous SiO₂/largely crystalline HfO₂ with an oxide layer of 75% Ge and 25% In", "family": "dipole layers between amorphous silica and largely crystalline hafnia", "design": {"dopant": "In", "codopant": "Ge", "share": 75}, "added_cations_1e14_per_cm2": {"Ge": 5.44, "In": 1.81}, "method": "Learned potentials made this structure. NEP89 quenched the two films, and PET-MAD relaxed them, and then, with every mass set to 25 u, melted the middle of the stack at 5000 K, held it at 3200 K for 4.5 ps, cooled it to 1400 K in 9 ps and then to 100 K, and relaxed it. r²SCAN at 500 eV (PAW, Γ point, dipole correction) then relaxed it for up to 12 steps, towards 0.12 eV/Å. Atoms tagged 0 stayed where the potentials put them, and those tagged 2 moved as one body. The undoped stacks' and crystalline oxides' values were calculated beforehand in the DFT code, with the same PAW files. A threshold shift is the vacuum step of a blank, which is the same stack with a layer of HfO₂, less this stack's.", "check_against_measurements": "This method missed its check: for six elements, differences between mean shifts were 0.32 V off, where 0.25 was allowed and predicting no change gives 0.44. That supports a large change's direction, and not its size. The other quantities are unchecked. No measured shift was compared for Ge. No measured shift was compared for In.", "limits": "There is no silicon channel, gate metal or fixed charge, and the layer was put at the interface by hand. The potentials have no explicit long-range electrostatics. PET-MAD's energies favour large dipoles more than r²SCAN's do, so it probably exaggerates differences between layers. The slab's free faces can set its gap. The melt's height is fixed by an assumed volume for each oxide, which the added thickness mostly repeats.", "note": "This is one small glass. Its step scatters from glass to glass by 0.6 to 1.2 V, depending on the layer, so only the mean of many is a prediction. A state's shares are as the DFT code divides it among the atoms, and another division would give other shares.", "zero_of_the_shifts": "The blank only adds HfO₂ to HfO₂, which should shift nothing, yet its vacuum step lies 0.26 ± 0.05 V from that of the stack with no layer, for an unknown cause. So the zero of these shifts is unsure by about that much, and those from the blank were mostly more negative than the measured ones. This layer's mean shift is negative from the blank and positive from the stack with no layer, so the calculation doesn't show which way it moves a threshold.", "threshold_shift_of_all_cells_V": {"mean": -0.107, "standard_error": 0.071, "cells": 124, "mean_from_the_stack_with_no_layer": 0.168}, "r2SCAN": {"vacuum_step_hafnia_less_silica_eV": -1.914, "slab_gap_eV": 3.501, "highest_filled_state_shares": {"Si": 0.03, "O": 0.96, "Hf": 0.0, "Ge": 0.0, "In": 0.01}, "lowest_empty_state_shares": {"Si": 0.02, "O": 0.57, "Hf": 0.14, "Ge": 0.23, "In": 0.04}, "threshold_shift_V": 0.953, "largest_force_left_eV_per_angstrom": 0.107, "dopants": {"Ge": {"effective_coordination_number": 4.4, "oxygen_bond_angstrom": 1.789, "share_of_its_oxygens_on_Si": 0.12, "share_of_its_oxygens_on_Hf": 0.84}, "In": {"effective_coordination_number": 5.86, "oxygen_bond_angstrom": 2.174, "share_of_its_oxygens_on_Si": 0.18, "share_of_its_oxygens_on_Hf": 0.73}}, "Si_O_Si_bridges": 44, "oxygens_on_one_Si": 8, "O_O_bonds": 0}, "structure_from_the_learned_potentials": {"cell_angstrom": [10.5, 10.5, 29.0], "elements": "Si O Si O O Si Si O Si O O O O Si O Si O O O O Si O Si O O Si Si Si O O O O Si O O Si O O O Si O O O Si O Si O O O O O O O Si Si O O O O O O O Si Si Si O Si O O Si O O Hf Hf Hf Hf Hf O O O Hf Hf O Hf Hf O O O O O O Hf O O O O O O Hf Hf O Hf O O O O O O Hf O O O Hf O Hf O Hf Hf O O O O O Hf O Hf O O O O O Hf Hf O Hf Hf O O O O O O O O O Ge O O In O O Ge O O O O O Ge O In O Ge O O Ge O Ge", "tags": "11110010100100000000010111100001010100101010001010110011000111111111001122212222211122112112121211111212111212122212112122121212122112212111212211111111111111111111111", "positions_angstrom": [[7.041, 4.771, 9.014], [8.36, 4.877, 16.312], [5.069, 9.664, 12.633], [0.292, 0.093, 10.552], [0.617, 8.298, 5.695], [5.634, 7.336, 8.375], [4.798, 3.407, 10.619], [6.863, 6.361, 8.825], [9.307, 9.833, 10.776], [8.092, 10.269, 7.771], [0.619, 5.64, 5.83], [4.765, 8.029, 9.53], [3.835, 1.949, 5.204], [0.667, 4.243, 6.66], [4.625, 6.351, 7.549], [8.202, 0.136, 6.176], [4.425, 3.103, 7.446], [7.179, 9.641, 5.364], [0.771, 4.534, 8.259], [8.822, 2.155, 8.405], [4.677, 1.736, 8.284], [5.632, 4.235, 9.535], [8.435, 2.931, 7.038], [2.144, 8.757, 9.815], [3.719, 4.352, 11.331], [2.827, 5.672, 11.479], [7.816, 1.133, 14.773], [1.352, 7.004, 6.29], [7.817, 1.752, 6.053], [5.42, 7.312, 5.203], [9.778, 3.491, 6.338], [9.785, 8.692, 9.67], [3.579, 0.453, 5.847], [9.744, 5.028, 12.315], [2.006, 3.444, 6.228], [3.558, 8.381, 10.55], [9.753, 10.49, 5.696], [1.272, 7.04, 7.924], [3.533, 7.114, 11.576], [5.799, 8.831, 5.769], [6.55, 2.207, 14.476], [2.869, 7.014, 5.742], [3.959, 9.644, 11.449], [7.788, 0.97, 8.819], [6.238, 1.427, 8.608], [0.658, 9.84, 6.192], [8.131, 4.533, 10.193], [2.009, 0.063, 5.638], [10.036, 6.177, 9.902], [0.725, 9.852, 7.801], [8.118, 0.352, 10.281], [8.846, 9.153, 12.185], [3.978, 0.544, 7.425], [3.627, 3.347, 6.05], [7.692, 8.014, 12.589], [5.79, 1.091, 16.671], [5.976, 8.555, 7.362], [4.214, 4.76, 5.451], [7.401, 4.099, 7.561], [1.975, 5.492, 12.825], [0.006, 9.422, 15.097], [4.138, 2.143, 9.798], [5.494, 2.137, 13.122], [0.864, 5.928, 9.053], [8.983, 5.656, 11.01], [5.821, 3.048, 11.84], [0.731, 9.457, 9.389], [2.932, 3.949, 16.099], [4.566, 9.791, 5.286], [4.319, 6.324, 5.946], [5.663, 0.671, 12.554], [2.037, 5.767, 10.096], [6.92, 4.431, 22.265], [9.508, 2.678, 23.364], [4.257, 9.68, 23.357], [4.967, 3.184, 15.746], [9.51, 9.678, 23.361], [8.361, 0.931, 23.789], [5.511, 6.179, 21.781], [2.79, 6.18, 21.976], [1.674, 4.431, 22.268], [0.349, 7.759, 16.181], [0.104, 6.763, 14.568], [5.54, 2.776, 19.612], [9.507, 6.177, 23.363], [5.551, 4.434, 23.74], [1.104, 7.987, 20.039], [4.477, 9.41, 14.084], [0.301, 7.933, 23.73], [6.698, 0.911, 20.106], [6.824, 6.26, 18.024], [1.674, 7.931, 22.26], [8.001, 6.809, 11.537], [8.36, 4.431, 23.792], [4.127, 5.952, 17.78], [0.3, 4.426, 23.738], [9.027, 6.552, 19.065], [4.192, 9.58, 17.279], [2.828, 4.526, 18.315], [8.228, 4.554, 18.489], [4.31, 0.89, 19.285], [6.923, 7.926, 22.262], [4.221, 7.87, 19.155], [2.787, 2.683, 21.98], [1.774, 2.697, 18.111], [7.182, 2.727, 18.335], [4.253, 4.444, 19.832], [0.262, 2.673, 21.782], [0.279, 2.704, 19.57], [8.041, 6.177, 21.97], [8.712, 7.711, 16.803], [5.508, 2.689, 21.78], [6.924, 0.931, 22.262], [2.787, 9.682, 21.968], [0.273, 9.841, 19.657], [5.55, 0.932, 23.729], [9.506, 3.347, 15.713], [7.819, 0.68, 18.441], [8.361, 7.924, 23.789], [1.608, 4.41, 20.105], [8.036, 2.682, 21.975], [3.11, 7.934, 23.787], [5.381, 7.589, 16.207], [4.258, 2.682, 23.366], [1.394, 0.944, 20.169], [1.671, 0.93, 22.262], [6.803, 9.39, 17.946], [3.11, 0.929, 23.788], [6.759, 4.511, 20.066], [0.259, 9.682, 21.776], [5.551, 7.931, 23.733], [5.387, 6.154, 19.545], [7.045, 6.433, 15.792], [3.11, 4.434, 23.797], [4.259, 6.181, 23.366], [0.335, 6.092, 19.691], [5.51, 9.676, 21.773], [3.16, 1.185, 16.172], [0.572, 1.762, 15.77], [9.506, 1.145, 19.366], [0.266, 6.176, 21.783], [9.772, 3.285, 17.713], [0.301, 0.926, 23.736], [8.033, 9.678, 21.98], [0.451, 4.141, 14.75], [10.351, 0.193, 16.209], [8.876, 9.312, 19.188], [8.979, 2.067, 14.227], [5.718, 9.587, 15.672], [4.223, 2.661, 13.96], [4.471, 2.942, 17.819], [3.88, 7.723, 17.29], [5.851, 4.849, 15.487], [7.582, 7.329, 14.082], [1.224, 5.784, 17.945], [6.26, 8.643, 12.205], [8.652, 0.947, 16.42], [4.229, 0.854, 17.533], [7.397, 10.142, 14.569], [5.342, 9.539, 19.655], [2.305, 7.776, 16.535], [0.428, 5.401, 13.547], [6.754, 7.814, 20.073], [9.567, 4.318, 19.966], [2.038, 2.484, 16.38], [0.534, 9.889, 17.599], [7.938, 7.916, 18.498]]}, "structure_after_r2SCAN": {"cell_angstrom": [10.5, 10.5, 29.0], "elements": "Si O Si O O Si Si O Si O O O O Si O Si O O O O Si O Si O O Si Si Si O O O O Si O O Si O O O Si O O O Si O Si O O O O O O O Si Si O O O O O O O Si Si Si O Si O O Si O O Hf Hf Hf Hf Hf O O O Hf Hf O Hf Hf O O O O O O Hf O O O O O O Hf Hf O Hf O O O O O O Hf O O O Hf O Hf O Hf Hf O O O O O Hf O Hf O O O O O Hf Hf O Hf Hf O O O O O O O O O Ge O O In O O Ge O O O O O Ge O In O Ge O O Ge O Ge", "tags": "11110010100100000000010111100001010100101010001010110011000111111111001122212222211122112112121211111212111212122212112122121212122112212111212211111111111111111111111", "positions_angstrom": [[7.138, 4.796, 8.996], [8.551, 4.839, 16.126], [5.159, 9.567, 12.609], [0.3, 0.059, 10.511], [0.617, 8.298, 5.695], [5.634, 7.336, 8.375], [4.954, 3.36, 10.608], [6.863, 6.361, 8.825], [9.322, 9.813, 10.725], [8.092, 10.269, 7.771], [0.619, 5.64, 5.83], [4.766, 7.98, 9.566], [3.835, 1.949, 5.204], [0.667, 4.243, 6.66], [4.625, 6.351, 7.549], [8.202, 0.136, 6.176], [4.425, 3.103, 7.446], [7.179, 9.641, 5.364], [0.771, 4.534, 8.259], [8.822, 2.155, 8.405], [4.677, 1.736, 8.284], [5.784, 4.174, 9.532], [8.435, 2.931, 7.038], [2.147, 8.729, 9.816], [4.046, 4.401, 11.418], [2.962, 5.572, 11.333], [8.086, 1.039, 14.543], [1.352, 7.004, 6.29], [7.817, 1.752, 6.053], [5.42, 7.312, 5.203], [9.778, 3.491, 6.338], [9.791, 8.643, 9.64], [3.579, 0.453, 5.847], [9.636, 4.96, 12.418], [2.006, 3.444, 6.228], [3.547, 8.344, 10.569], [9.753, 10.49, 5.696], [1.272, 7.04, 7.924], [3.413, 7.093, 11.611], [5.799, 8.831, 5.769], [6.815, 2.119, 14.305], [2.869, 7.014, 5.742], [3.984, 9.58, 11.49], [7.788, 0.97, 8.819], [6.238, 1.427, 8.608], [0.658, 9.84, 6.192], [8.359, 4.607, 10.046], [2.009, 0.063, 5.638], [10.465, 6.142, 10.196], [0.725, 9.852, 7.801], [8.129, 0.336, 10.269], [8.874, 9.157, 12.14], [3.978, 0.544, 7.425], [3.627, 3.347, 6.05], [7.782, 7.966, 12.506], [5.917, 1.122, 16.485], [5.976, 8.555, 7.362], [4.214, 4.76, 5.451], [7.401, 4.099, 7.561], [1.905, 5.132, 12.447], [0.24, 9.411, 14.875], [4.163, 2.158, 9.809], [5.721, 1.982, 12.997], [1.076, 5.883, 9.06], [9.15, 5.644, 11.006], [6.043, 2.894, 11.724], [0.738, 9.418, 9.366], [3.192, 3.92, 15.855], [4.566, 9.791, 5.286], [4.319, 6.324, 5.946], [5.872, 0.516, 12.439], [2.462, 5.615, 9.805], [7.248, 4.452, 22.042], [9.835, 2.698, 23.141], [4.585, 9.701, 23.134], [5.194, 3.099, 15.571], [9.837, 9.698, 23.138], [8.688, 0.952, 23.566], [5.838, 6.199, 21.558], [3.117, 6.2, 21.753], [2.001, 4.452, 22.045], [0.579, 7.75, 15.96], [0.451, 6.782, 14.325], [5.808, 2.786, 19.406], [9.834, 6.197, 23.14], [5.879, 4.454, 23.517], [1.392, 8.0, 19.803], [4.626, 9.428, 14.098], [0.628, 7.953, 23.507], [6.99, 0.917, 19.893], [7.078, 6.232, 17.825], [2.001, 7.952, 22.037], [8.142, 6.818, 11.414], [8.687, 4.452, 23.569], [4.339, 5.977, 17.619], [0.628, 4.447, 23.515], [9.282, 6.552, 18.895], [4.439, 9.599, 17.285], [3.087, 4.516, 18.112], [8.496, 4.555, 18.294], [4.583, 0.956, 19.158], [7.25, 7.946, 22.039], [4.472, 7.852, 19.063], [3.114, 2.703, 21.757], [1.976, 2.735, 17.86], [7.412, 2.727, 18.119], [4.541, 4.446, 19.634], [0.59, 2.694, 21.559], [0.554, 2.706, 19.355], [8.369, 6.197, 21.747], [9.032, 7.7, 16.63], [5.835, 2.709, 21.558], [7.251, 0.951, 22.039], [3.114, 9.702, 21.746], [0.585, 9.861, 19.438], [5.877, 0.953, 23.506], [9.638, 3.268, 15.526], [8.146, 0.698, 18.275], [8.688, 7.944, 23.566], [1.907, 4.429, 19.889], [8.364, 2.703, 21.752], [3.438, 7.955, 23.564], [5.57, 7.595, 16.1], [4.585, 2.703, 23.143], [1.713, 0.964, 19.937], [1.999, 0.951, 22.039], [7.114, 9.427, 17.722], [3.438, 0.95, 23.565], [7.058, 4.522, 19.864], [0.587, 9.702, 21.553], [5.878, 7.952, 23.51], [5.662, 6.154, 19.354], [7.182, 6.358, 15.648], [3.437, 4.454, 23.574], [4.586, 6.202, 23.143], [0.613, 6.108, 19.467], [5.837, 9.697, 21.55], [3.27, 1.114, 16.078], [0.787, 1.772, 15.497], [9.777, 1.151, 19.283], [0.594, 6.196, 21.56], [9.962, 3.201, 17.511], [0.628, 0.946, 23.513], [8.361, 9.698, 21.757], [0.614, 4.155, 14.704], [10.614, 0.204, 15.957], [9.176, 9.33, 18.994], [9.24, 1.956, 13.964], [5.974, 9.596, 15.611], [4.442, 2.48, 13.832], [4.67, 2.957, 17.638], [4.081, 7.749, 17.185], [6.045, 4.785, 15.284], [7.763, 7.265, 13.982], [1.452, 5.758, 17.715], [6.287, 8.477, 12.18], [8.896, 0.953, 16.2], [4.388, 0.892, 17.407], [7.629, 10.05, 14.438], [5.606, 9.56, 19.429], [2.508, 7.855, 16.451], [0.525, 5.319, 13.412], [7.05, 7.84, 19.841], [9.866, 4.329, 19.742], [2.233, 2.502, 16.126], [0.775, 10.002, 17.396], [8.244, 7.938, 18.301]]}, "run_times": ["melt and quench of 2 cells with the learned potential PET-MAD, 64 runs (167 atoms): 2,345 to 8,513 s each on 4 vCPUs (AMD EPYC, Intel Xeon).", "r²SCAN relaxation, 126 runs (167 atoms): 116 to 744 s each on 16 vCPUs (AMD EPYC, Intel Xeon).", "HSE06 single point, 4 runs (167 atoms): 436 to 985 s each on 16 vCPUs (AMD EPYC, Intel Xeon).", "r²SCAN relaxation (167 atoms): 988 s on 16 vCPUs (Intel Xeon)."]}